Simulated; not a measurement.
{"formula": "Fe3Co8Ga5", "space_group": "R-3m", "property": "relaxed structure and formation energy", "method": {"name": "r²SCAN", "program": "dft", "known_error": "On magnetic metals in our tests, it missed measured formation enthalpies by 0.08 eV per atom and volumes by 2% on average. Its competing phases and elements may have used one too. Put on one zero, their energies agreed within 0.13 meV per atom in nine of ten, but about one magnetic run in fifty ended in another state."}, "notes": ["A learned potential took the relaxation's first steps, and DFT finished it. No distortion of lower symmetry was looked for, except any that an order of spins or orbitals brings, so the crystal may be unstable against one.", "The hull is built from a list of measured and predicted phases of these elements, in the same method. Most of those were relaxed by a learned potential and then loosely by DFT, which in a few left the potential's cell as it was.", "In our tests the cohesive energies of 22 transition metals missed by 0.4 eV per atom on average, and a compound carries its elements' errors in proportion.", "The states at the Fermi level are averaged over about 0.1 eV.", "A label such as Fe1 counts that element's sites, in the structure's order.", "The formation energy is relative to ferromagnetic bcc Fe, ferromagnetic fcc Co (lower in r²SCAN than its usual form) and α-Ga.", "Our list of phases has no other structure of this formula, so none was compared.", "r²SCAN puts the magnetic metals Cr, Fe and Co too low in energy beside many of their compounds, so one that has been made can seem unstable, most of all where that element is among its competing phases. In our tests, the formation energies of CoSb, Co₂P, Zr₂Co, HfCo₂, FeGe, FeSi and Cr₃Si lay about 0.1 to 0.2 eV per atom above measured ones, but those of Pt's alloys with Cr or Fe (CrPt₃, FePt, FePt₃ and Fe₃Pt) lay about as far below.", "r²SCAN can give a metal moments that are too large, or that the real one lacks, and can choose the wrong order."], "values": {"formation_energy_eV_per_atom": -0.229, "energy_above_hull_meV_per_atom": 7, "cohesive_energy_eV_per_atom": 4.35, "band_gap_eV": 0.0, "states_at_fermi_level_per_eV_per_atom": 0.31, "unenhanced_sommerfeld_coefficient_mJ_per_K2_per_mol_of_atoms": 0.74, "density_g_per_cm3": 8.9, "volume_Å3_per_atom": 11.52, "magnetic_order": "antiferromagnetic", "kind_of_order_is_decided_in_this_method": true, "net_moment_μB_per_formula_unit": 0.0, "dimensions_of_bonding": 3, "is_polar": false, "nearest_neighbours_Å": {"Co–Ga": 2.42, "Fe–Co": 2.45}, "neighbours": {"Fe1 and Fe2": "8 Co at 2.45 to 2.50 Å and 6 Ga at 2.82 to 2.84 Å", "Co1 and Co3": "4 Ga at 2.42 to 2.46 Å, 4 Fe at 2.45 to 2.46 Å and 6 Co at 2.84 to 2.85 Å", "Co2": "7 Ga (3 at 2.46, 3 at 2.49 and 1 at 2.52 Å), 1 Fe at 2.50 Å and 6 Co (3 at 2.83 and 3 at 2.86 Å)", "Co4": "5 Ga (3 at 2.45, 1 at 2.47 and 1 at 2.48 Å), 3 Fe at 2.47 Å and 6 Co (3 at 2.85 and 3 at 2.86 Å)", "Ga1": "8 Co (6 at 2.46 and 2 at 2.48 Å) and 6 Ga at 2.88 Å", "Ga2": "8 Co at 2.42 to 2.52 Å, 3 Fe at 2.82 Å and 3 Ga at 2.88 Å", "Ga3": "8 Co (7 at 2.46 and 1 at 2.47 Å) and 6 Fe at 2.84 Å"}, "lowest_mixture_of_other_formulas": [{"formula": "Co2FeGa", "space_group": "Fm-3m", "share_of_atoms": 0.75, "formation_energy_eV_per_atom": -0.252, "structure_is_from": "the Materials Project"}, {"formula": "CoGa", "space_group": "Pm-3m", "share_of_atoms": 0.25, "formation_energy_eV_per_atom": -0.189, "structure_is_from": "the Materials Project"}], "energy_above_that_mixture_meV_per_atom": 7}, "structure": {"cell": {"a": 4.021, "c": 39.486}, "sites": [["Fe", "3a", 0, 0, 0], ["Fe", "6c", 0, 0, 0.2506], ["Co", "6c", 0, 0, 0.0622], ["Co", "6c", 0, 0, 0.1872], ["Co", "6c", 0, 0, 0.3125], ["Co", "6c", 0, 0, 0.4372], ["Ga", "3b", 0, 0, 0.5], ["Ga", "6c", 0, 0, 0.1234], ["Ga", "6c", 0, 0, 0.3748]], "relaxed_in": "r²SCAN", "before_relaxation": {"source": "a guess, made by putting other elements into another crystal's structure, and relaxing or resizing it with learned potentials", "space_group": "R-3m", "cell": {"a": 4.013, "c": 39.445}, "sites": [["Fe", "3a", 0, 0, 0], ["Fe", "6c", 0, 0, 0.2504], ["Co", "6c", 0, 0, 0.0623], ["Co", "6c", 0, 0, 0.1875], ["Co", "6c", 0, 0, 0.3126], ["Co", "6c", 0, 0, 0.4372], ["Ga", "3b", 0, 0, 0.5], ["Ga", "6c", 0, 0, 0.1238], ["Ga", "6c", 0, 0, 0.3749]]}}, "notes_on_the_results": {"notes": ["The relaxed crystal is itself among the listed phases, one built by analogy with a form of ScFe₃Co₈Ga₄."]}, "run_times": {"relaxation_and_ground_state": ["The learned potential PET-OMat, first guess at the structure, which DFT may not use (16 atoms): 12 s on 4 vCPUs (AMD EPYC).", "r²SCAN single point, 2 runs (16 atoms): 16 s (256 k-points, light settings) and 17 s (64 k-points, spin-polarised) on 4 vCPUs (AMD EPYC).", "r²SCAN single point, 14 runs (spin-polarised): from 11 s (16 atoms, 256 k-points, light settings) to 89 s (64 atoms, 100 k-points, light settings) on 16 vCPUs (AMD EPYC), summing to 6.8 min.", "r²SCAN relaxation, 3 runs (spin-polarised): from 20 s (16 atoms, 256 k-points, 5 steps) to 70 s (32 atoms, 120 k-points, 6 steps) on 16 vCPUs (AMD EPYC), summing to 2.0 min.", "r²SCAN single point, 27 runs (spin-polarised, light settings): from 28 s (16 atoms, 256 k-points) to 14 min (32 atoms, 169 k-points) on 16 vCPUs (AMD EPYC), summing to 91 min.", "r²SCAN single point, 12 runs (32 atoms, spin-polarised, light settings): from 5.0 min (150 k-points) to 13 min (196 k-points) on 32 vCPUs, summing to 1.7 h.", "r²SCAN single point, with its SCF unconverged, 12 runs (32 atoms, spin-polarised, light settings): from 4.2 min (169 k-points) to 10 min (196 k-points) on 16 vCPUs (AMD EPYC), summing to 72 min.", "r²SCAN single point with band energies (32 atoms, 361 k-points, bands at 60 k-points, spin-polarised): 82 s on 16 vCPUs (AMD EPYC).", "Together these used 100 vCPU-hours."]}}